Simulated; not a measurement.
{"series": "H2* → 2 H* on RhAl(110)", "what_changes": "the layer that covers the face", "about": "These values are gathered from the members' own records, and the series may have further members that aren't given here. A pair of members is compared in the methods that have both. The methods disagree on it if two put it in opposite orders, each by more than any stated margin, and it's otherwise too close to tell if one is within that margin. Signs are counted likewise. A percentage is null where the mean size is within the margin. Agreement between methods doesn't show that they're right.", "quantities": [{"quantity": "the top above the free molecule, in eV", "methods_and_checks": ["Plane-wave PAW DFT. rev-vdW-DF2 made the structures and vibrations, from starts that learned potentials proposed, and r²SCAN+rVV10, optB88-vdW and RPBE are single points on those structures. optB88-vdW is close kin to rev-vdW-DF2, so their agreement shows little. RPBE has no dispersion, so it binds large fragments too weakly, to the slab and to each other. A star marks what is adsorbed. Energies are electronic, with no zero-point energy unless they say so. PET-MAD ran with D3 dispersion. A covered cell keeps its whole layer, and no barrier to getting through that is counted. Against 15 barriers of small molecules on Ru, Rh, Ir and NiAl, derived from measurements (three are those of functionals that match molecular beams, one of them RPBE), the mean absolute error was 0.41 eV (46% of the mean size) in rev-vdW-DF2, 0.50 (55%) in r²SCAN+rVV10, 0.35 (39%) in optB88-vdW and 0.16 (18%) in RPBE. On average rev-vdW-DF2 put the 7 from the gas 0.56 eV (77%) too low, the 5 splittings on the surface 0.29 eV (31%) too low and the 3 recombinations 0.28 eV (22%) too high. In rev-vdW-DF2, 29 differences between them of over 0.2 eV (0.87 on average) were 58% off, and 86% had the right sign. So rev-vdW-DF2 missed our pass mark (0.2 eV and 25%, with differences under 50% off and 85% right in sign). RPBE met it. Trends between faces are barely tested. No measured case had a halogen, a precursor or a large ligand, or was on Mo or a silicide. That check is of clean faces. Among spectators only two values were checked, water's binding among O on Ru and CO's barrier to burning among O on Rh (with 0.44 of a layer, against the measured 0.5), and the mean absolute error was 0.18 eV (20% of the mean size) in rev-vdW-DF2, 0.33 (37%) in r²SCAN+rVV10, 0.18 (21%) in optB88-vdW and 0.27 (30%) in RPBE. These are too few for a pass."], "members": [{"member": "none", "rev-vdW-DF2": -0.51, "r²SCAN+rVV10": -0.72, "optB88-vdW": -0.38, "RPBE": -0.28}, {"member": "N(CH3)2*, 3 in the cell, or 3.0 a nm²", "note": "Its own record lists doubts.", "rev-vdW-DF2": -0.29, "r²SCAN+rVV10": -0.5, "optB88-vdW": -0.17, "RPBE": -0.13}, {"member": "I*, 5 in the cell, or 4.9 a nm²", "note": "Its own record lists doubts.", "rev-vdW-DF2": -0.11, "r²SCAN+rVV10": -0.25, "optB88-vdW": -0.03, "RPBE": 0.13}, {"member": "Cl*, 7 in the cell, or 6.9 a nm²", "note": "Its own record lists doubts.", "rev-vdW-DF2": -0.26, "r²SCAN+rVV10": -0.32, "optB88-vdW": -0.17, "RPBE": -0.06}, {"member": "CH3*, 9 in the cell, or 8.9 a nm²", "note": "Its own record lists doubts.", "rev-vdW-DF2": 0.21, "r²SCAN+rVV10": 0.16, "optB88-vdW": 0.22, "RPBE": 0.41}, {"member": "H*, 14 in the cell, or 13.8 a nm²", "note": "Its own record lists doubts.", "rev-vdW-DF2": 0.09, "r²SCAN+rVV10": -0.11, "optB88-vdW": 0.25, "RPBE": 0.31}, {"member": "Al*, 16 in the cell, or 15.8 a nm²", "note": "Its own record lists doubts.", "rev-vdW-DF2": 0.83, "r²SCAN+rVV10": 0.91, "optB88-vdW": 0.82, "RPBE": 1.01}], "agreement": {"margin": 0.05, "all methods but RPBE": {"on_each_member's_sign": {"agree": 5, "disagree": 1, "too_close_to_tell": 1}, "on_each_pair's_order": {"agree": 19, "disagree": 0, "too_close_to_tell": 2}}, "all methods": {"on_each_member's_sign": {"agree": 5, "disagree": 2}, "on_each_pair's_order": {"agree": 19, "disagree": 0, "too_close_to_tell": 2}}, "r²SCAN+rVV10 against rev-vdW-DF2": {"on_each_member's_sign": {"agree": 6, "disagree": 1}, "on_each_pair's_order": {"agree": 20, "disagree": 0, "too_close_to_tell": 1}, "mean_difference": -0.113, "mean_absolute_difference_as_percent_of_the_mean_size": 41.3, "mean_absolute_difference_in_changes_between_members_as_percent_of_their_mean_size": 24.8}, "optB88-vdW against rev-vdW-DF2": {"on_each_member's_sign": {"agree": 6, "disagree": 0, "too_close_to_tell": 1}, "on_each_pair's_order": {"agree": 19, "disagree": 0, "too_close_to_tell": 2}, "mean_difference": 0.0829, "mean_absolute_difference_as_percent_of_the_mean_size": 26.1, "mean_absolute_difference_in_changes_between_members_as_percent_of_their_mean_size": 14.7}, "RPBE against rev-vdW-DF2": {"on_each_member's_sign": {"agree": 6, "disagree": 1}, "on_each_pair's_order": {"agree": 20, "disagree": 0, "too_close_to_tell": 1}, "mean_difference": 0.204, "mean_absolute_difference_as_percent_of_the_mean_size": 62.2, "mean_absolute_difference_in_changes_between_members_as_percent_of_their_mean_size": 6.7}}}]}